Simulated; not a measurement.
{"material": "Ba₀.₅Sr₀.₅ZrO₃/BaHf₀.₇₅Sn₀.₂₅O₃ on BaHf₀.₇₅Sn₀.₂₅O₃(001)", "family": "junctions of perovskite oxides", "design": {"substrate": "BaHf0.75Sn0.25O3", "face": "001", "first": "Ba0.5Sr0.5ZrO3", "second": "BaHf0.75Sn0.25O3"}, "junction": "Ba₀.₅Sr₀.₅ZrO₃/BaHf₀.₇₅Sn₀.₂₅O₃ on BaHf₀.₇₅Sn₀.₂₅O₃(001)", "structure": "perovskite", "substrate": "BaHf₀.₇₅Sn₀.₂₅O₃", "face": "(001)", "method": {"program": "dft", "version": "0.2.0 for most permittivities and relaxations of superlattices", "settings": "PAW at 520 eV. Each layer is relaxed in r²SCAN as a strained bulk crystal. Its band edges are those of a dielectric-dependent hybrid, which is PBE0 with its share of exact exchange set once to the inverse of the layer's electronic permittivity in r²SCAN. r²SCAN adds the shifts from a finer k-mesh and from spin–orbit coupling. The potentials at the atoms of an r²SCAN superlattice line up the two layers, whose middles are held while the interfaces relax, and the barriers are the mean of its two interfaces'."}, "check_against_measurements": {"summary": "The barrier for holes was compared with five measured junctions (Schafranek et al., 2011; Treske et al., 2015; Baniecki et al., 2017; Kim et al., 2019; Hoffmann et al., 2026), which are too few for a verdict. Two of the five are photoemission values that their authors think 0.3 and 0.4 eV too small, and two more junctions were left out since laboratories disagree. Its mean error was 0.58 eV in a value, more than the measured values' mean size of 0.34 eV, and 0.43 eV in a change between two junctions, which beats predicting no change (0.73 eV) only through one of the five. Two barriers calculated as 1.1 eV were measured as 0.16 and 0.30 eV, and one calculated as −0.54 eV as 0.15 eV. HSE06, which hadn't been chosen beforehand, did better on the same five, with 0.37 eV in a value and 0.16 eV in a change. The barrier for electrons did worse than predicting no change, with a mean error of 1.2 eV on six junctions, whose values were derived from valence offsets and gaps, or from tunnelling fits that their authors call underestimates (Kim et al., 2017 and 2019; Cho et al., 2021). Alloys and the gaps are unchecked.", "properties": {"barrier for holes": {"bar": "missed, with too few cases, an error in a change of 0.43 eV, against a bar of 0.35 and 0.73 for predicting no change, and an error in a value of 0.58 eV, against a bar of 0.17", "least_change_taken_as_resolved": "0.75 eV"}}, "failed": {"barrier for electrons": "an error in a change of 0.83 eV, against a bar of 0.13 and 0.27 for predicting no change"}}, "warnings": "An alloy is one small ordered cell, the interfaces are undoped, and the atoms don't vibrate. Whether a layer could be grown, or would relax its strain, separate or take another structure, is untested. Each bulk layer keeps a centre of inversion, so a ferroelectric is calculated unpolarised. The superlattice's free planes can polarise. In five junctions with a titanate, barring their moves in the plane changed the r²SCAN line-up by up to 0.05 eV. Relaxed in the DFT code's r²SCAN, eleven alloys' lattice constants lay from 0.1% below to 0.8% above the interpolated ones, so an alloy's strains can be out by that much. Two B cations in equal amounts are in rock-salt order, whose gap may be far from a random alloy's. The layers share an AO plane at one interface and a BO₂ plane at the other, and the barriers are the mean of the two. Those planes leave no charge even where the cations' valences differ, so any electron gas is left out.", "definitions": "The barrier for electrons is the second layer's conduction edge less the first's, and that for holes is the first's valence edge less the second's. Of the four methods, the last is the result, and the only one that the check against measurements speaks of. The substrate only sets the lattice in the plane. Strain is positive under tension, against a lattice that in an alloy is interpolated linearly between calculated ones.", "barriers_from_the_first_layer_into_the_second_eV": {"r²SCAN": {"electrons": 0.481, "holes": -0.044}, "HSE06": {"electrons": 0.501, "holes": -0.031}, "dielectric-dependent hybrid": {"electrons": 0.518, "holes": -0.005}, "that hybrid with spin–orbit coupling": {"electrons": 0.496, "holes": -0.004}}, "calculated_alignment": "between straddling and staggered, as one barrier is under 0.1 eV", "layers": [{"material": "Ba₀.₅Sr₀.₅ZrO₃", "is_an_ordered_model_of_an_alloy": true, "strains_along_the_cell_vectors_in_the_plane_percent": [0.19, 0.19], "principal_strains_in_the_plane_percent": [0.19, 0.19], "strain_along_the_growth_percent": -0.07, "mean_bonds_A": {"Zr–O": 2.103}, "mean_B_O_B_angles_degrees": {"in the plane": 165.3, "across the plane": 162.0}, "electronic_permittivity_r2scan": 4.37, "share_of_exact_exchange": 0.229, "orbitals_of_the_edges_r2scan": {"valence": {"O 2p": 0.997}, "conduction": {"O 2p": 0.019, "Zr 4d": 0.981}}, "gap_eV": {"r²SCAN": 3.961, "HSE06": 4.94, "dielectric-dependent hybrid": 5.502, "that hybrid with spin–orbit coupling": 5.494}, "structure_before_relaxing_A": {"symbols": ["O", "O", "O", "O", "O", "O", "O", "O", "O", "O", "O", "O", "Zr", "Zr", "Zr", "Zr", "Ba", "Sr", "Ba", "Sr"], "cell": [[5.891, 0.0, 0.0], [0.0, 5.891, 0.0], [0.0, 0.0, 8.305681]], "positions": [[1.325475, 1.620025, -0.207656], [4.270975, 1.325475, 0.207656], [1.620025, 4.565525, -0.207656], [4.565525, 4.270975, 0.207656], [0.29453, 0.0, 2.07642], [2.65097, 2.9455, 2.07642], [1.325475, 1.620025, 4.360497], [4.270975, 1.325475, 3.945184], [1.620025, 4.565525, 4.360497], [4.565525, 4.270975, 3.945184], [-0.29453, 0.0, 6.229261], [3.24003, 2.9455, 6.229261], [0.0, 0.0, 0.0], [2.9455, 2.9455, 0.0], [0.0, 0.0, 4.15284], [2.9455, 2.9455, 4.15284], [2.9455, 0.0, 2.07642], [0.0, 2.9455, 2.07642], [2.9455, 0.0, 6.229261], [0.0, 2.9455, 6.229261]]}, "structure_after_relaxing_A": {"symbols": ["O", "O", "O", "O", "O", "O", "O", "O", "O", "O", "O", "O", "Zr", "Zr", "Zr", "Zr", "Ba", "Sr", "Ba", "Sr"], "cell": [[5.891, 0.0, 0.0], [0.0, 5.891, 0.0], [0.0, 0.0, 8.309132]], "positions": [[1.32711, 1.618501, 7.996906], [4.303019, 1.357455, 0.016154], [1.587981, 4.533545, 8.292978], [4.56389, 4.272499, 0.312226], [0.193511, 0.263444, 2.077283], [2.663413, 2.772761, 2.077283], [1.32711, 1.618501, 4.466792], [4.303019, 1.357455, 4.138412], [1.587981, 4.533545, 4.17072], [4.56389, 4.272499, 3.84234], [5.697489, -0.263444, 6.231849], [3.227587, 3.118239, 6.231849], [0.0, -0.0, 0.0], [2.9455, 2.9455, 0.0], [0.0, -0.0, 4.154566], [2.9455, 2.9455, 4.154566], [2.977574, -0.035766, 2.077283], [0.042763, 2.890965, 2.077283], [2.913426, 0.035766, 6.231849], [-0.042763, 3.000035, 6.231849]]}}, {"material": "BaHf₀.₇₅Sn₀.₂₅O₃", "is_an_ordered_model_of_an_alloy": true, "strains_along_the_cell_vectors_in_the_plane_percent": [0.0, 0.0], "principal_strains_in_the_plane_percent": [0.0, 0.0], "strain_along_the_growth_percent": -0.02, "mean_bonds_A": {"Hf–O": 2.084, "Sn–O": 2.077}, "mean_B_O_B_angles_degrees": {"in the plane": 179.9, "across the plane": 180.0}, "electronic_permittivity_r2scan": 4.27, "share_of_exact_exchange": 0.234, "orbitals_of_the_edges_r2scan": {"valence": {"O 2p": 1.0}, "conduction": {"Hf 5d": 0.996}}, "gap_eV": {"r²SCAN": 4.398, "HSE06": 5.41, "dielectric-dependent hybrid": 6.015, "that hybrid with spin–orbit coupling": 5.987}, "structure_before_relaxing_A": {"symbols": ["O", "O", "O", "O", "O", "O", "O", "O", "O", "O", "O", "O", "Hf", "Hf", "Hf", "Sn", "Ba", "Ba", "Ba", "Ba"], "cell": [[5.891, 0.0, 0.0], [0.0, 5.891, 0.0], [0.0, 0.0, 8.331]], "positions": [[1.325475, 1.620025, -0.208278], [4.270975, 1.325475, 0.208278], [1.620025, 4.565525, -0.208278], [4.565525, 4.270975, 0.208278], [0.294545, 0.0, 2.08275], [2.650955, 2.9455, 2.08275], [1.325475, 1.620025, 4.373778], [4.270975, 1.325475, 3.957222], [1.620025, 4.565525, 4.373778], [4.565525, 4.270975, 3.957222], [-0.294545, 0.0, 6.24825], [3.240045, 2.9455, 6.24825], [0.0, 0.0, 0.0], [2.9455, 2.9455, 0.0], [0.0, 0.0, 4.1655], [2.9455, 2.9455, 4.1655], [2.9455, 0.0, 2.08275], [0.0, 2.9455, 2.08275], [2.9455, 0.0, 6.24825], [0.0, 2.9455, 6.24825]]}, "structure_after_relaxing_A": {"symbols": ["O", "O", "O", "O", "O", "O", "O", "O", "O", "O", "O", "O", "Hf", "Hf", "Hf", "Sn", "Ba", "Ba", "Ba", "Ba"], "cell": [[5.891, 0.0, 0.0], [0.0, 5.891, 0.0], [2.2e-05, 2.1e-05, 8.328942]], "positions": [[1.473901, 1.472417, 8.328313], [4.41856, 1.47384, 0.000759], [1.472462, 4.417181, 8.328183], [4.417122, 4.418604, 0.000629], [0.000835, -9.7e-05, 2.084937], [2.944625, 2.94573, 2.089115], [1.476079, 1.475813, 4.165107], [4.415243, 1.476116, 4.163724], [1.475779, 4.414905, 4.165218], [4.414943, 4.415208, 4.163836], [5.890187, 0.000118, 6.244005], [2.946397, 2.945291, 6.239827], [0.0, 0.0, 0.0], [2.9455, 2.9455, 0.0], [1.1e-05, 1.1e-05, 4.164471], [2.945511, 2.945511, 4.164471], [2.945509, -6.5e-05, 2.089425], [-4.3e-05, 2.945322, 2.089396], [2.945513, 8.6e-05, 6.239517], [6.5e-05, 2.945699, 6.239547]]}}], "superlattice": {"thicknesses_A": {"Ba₀.₅Sr₀.₅ZrO₃": 22.9, "BaHf₀.₇₅Sn₀.₂₅O₃": 27.1}, "atoms_held": [1, 3, 6, 8, 11, 14, 17, 20, 23, 26, 29, 31, 34, 36, 39, 42, 45, 48, 51, 53, 56, 59, 63, 66, 70, 73, 76, 79, 82, 85, 89, 92, 95, 98, 102, 105, 108, 111, 115, 118], "structure_before_relaxing_A": {"symbols": ["O", "O", "O", "O", "O", "O", "O", "O", "O", "O", "O", "O", "O", "O", "O", "O", "O", "O", "O", "O", "O", "O", "O", "O", "O", "O", "O", "O", "O", "O", "O", "O", "O", "Zr", "Zr", "Zr", "Zr", "Zr", "Zr", "Zr", "Zr", "Zr", "Zr", "Zr", "Ba", "Ba", "Ba", "Sr", "Sr", "Sr", "Ba", "Ba", "Sr", "Sr", "Sr", "O", "O", "O", "O", "O", "O", "O", "O", "O", "O", "O", "O", "O", "O", "O", "O", "O", "O", "O", "O", "O", "O", "O", "O", "O", "O", "O", "O", "O", "O", "O", "O", "O", "O", "O", "O", "O", "O", "O", "Hf", "Hf", "Hf", "Hf", "Hf", "Hf", "Hf", "Hf", "Hf", "Hf", "Sn", "Sn", "Sn", "Ba", "Ba", "Ba", "Ba", "Ba", "Ba", "Ba", "Ba", "Ba", "Ba", "Ba", "Ba", "Ba"], "cell": [[5.891, 0.0, 0.0], [0.0, 5.891, 0.0], [7.2e-05, 6.8e-05, 49.919174]], "positions": [[1.327182, 1.618569, 49.606948], [1.32711, 1.618501, 7.996906], [1.32711, 1.618501, 16.306038], [4.303019, 1.357455, 8.325286], [4.303019, 1.357455, 16.634418], [1.588053, 4.533613, 49.90302], [1.587981, 4.533545, 8.292978], [1.587981, 4.533545, 16.60211], [4.56389, 4.272499, 8.621358], [4.56389, 4.272499, 16.93049], [0.193511, 0.263444, 2.077283], [0.193511, 0.263444, 10.386415], [0.193511, 0.263444, 18.695547], [2.663413, 2.772761, 2.077283], [2.663413, 2.772761, 10.386415], [2.663413, 2.772761, 18.695547], [1.32711, 1.618501, 4.466792], [1.32711, 1.618501, 12.775924], [1.32711, 1.618501, 21.085056], [4.303019, 1.357455, 4.138412], [4.303019, 1.357455, 12.447544], [4.303019, 1.357455, 20.756676], [1.587981, 4.533545, 4.17072], [1.587981, 4.533545, 12.479852], [1.587981, 4.533545, 20.788984], [4.56389, 4.272499, 3.84234], [4.56389, 4.272499, 12.151472], [4.56389, 4.272499, 20.460604], [5.697489, 5.627556, 6.231849], [5.697489, 5.627556, 14.540981], [3.227587, 3.118239, 6.231849], [3.227587, 3.118239, 14.540981], [3.227587, 3.118239, 22.850113], [-0.0, -0.0, 0.0], [5.891, 5.891, 8.309132], [5.891, 5.891, 16.618264], [2.9455, 2.9455, 8.309132], [2.9455, 2.9455, 16.618264], [5.891, 5.891, 4.154566], [5.891, 5.891, 12.463698], [5.891, 5.891, 20.77283], [2.9455, 2.9455, 4.154566], [2.9455, 2.9455, 12.463698], [2.9455, 2.9455, 20.77283], [2.977574, 5.855234, 2.077283], [2.977574, 5.855234, 10.386415], [2.977574, 5.855234, 18.695547], [0.042763, 2.890965, 2.077283], [0.042763, 2.890965, 10.386415], [0.042763, 2.890965, 18.695547], [2.913426, 0.035766, 6.231849], [2.913426, 0.035766, 14.540981], [5.848237, 3.000035, 6.231849], [5.848237, 3.000035, 14.540981], [5.848237, 3.000035, 22.850113], [1.473884, 1.472401, 24.931719], [1.473906, 1.472422, 33.260661], [1.473928, 1.472443, 41.589603], [4.418565, 1.473845, 24.933107], [4.418587, 1.473866, 33.262049], [4.418609, 1.473887, 41.590991], [4.41856, 1.47384, 0.000759], [1.472445, 4.417165, 24.931589], [1.472467, 4.417186, 33.260531], [1.472489, 4.417207, 41.589473], [4.417127, 4.418609, 24.932977], [4.417149, 4.41863, 33.261919], [4.417171, 4.418651, 41.590861], [4.417122, 4.418604, 0.000629], [0.00084, 5.890908, 27.017285], [0.000862, 5.890929, 35.346227], [0.000884, 5.89095, 43.675169], [2.94463, 2.945735, 27.021463], [2.944652, 2.945756, 35.350405], [2.944674, 2.945777, 43.679347], [1.476084, 1.475818, 29.097455], [1.476106, 1.475839, 37.426397], [1.476128, 1.47586, 45.755339], [4.415248, 1.476121, 29.096072], [4.41527, 1.476142, 37.425014], [4.415292, 1.476163, 45.753956], [1.475784, 4.41491, 29.097566], [1.475806, 4.414931, 37.426508], [1.475828, 4.414952, 45.75545], [4.414948, 4.415213, 29.096184], [4.41497, 4.415234, 37.425126], [4.414992, 4.415255, 45.754068], [5.89017, 0.000102, 22.847411], [5.890192, 0.000123, 31.176353], [5.890214, 0.000144, 39.505295], [5.890236, 0.000165, 47.834237], [2.946402, 2.945296, 31.172175], [2.946424, 2.945317, 39.501117], [2.946446, 2.945338, 47.830059], [5.891005, 5.891005, 24.932348], [5.891027, 5.891026, 33.26129], [5.891049, 5.891047, 41.590232], [2.945505, 2.945505, 24.932348], [2.945527, 2.945526, 33.26129], [2.945549, 2.945547, 41.590232], [2.9455, 2.9455, -0.0], [5.891016, 5.891016, 29.096819], [5.891038, 5.891037, 37.425761], [5.89106, 5.891058, 45.754703], [2.945516, 2.945516, 29.096819], [2.945538, 2.945537, 37.425761], [2.94556, 2.945558, 45.754703], [2.945514, 5.89094, 27.021773], [2.945536, 5.890961, 35.350715], [2.945558, 5.890982, 43.679657], [5.890962, 2.945327, 27.021744], [5.890984, 2.945348, 35.350686], [5.891006, 2.945369, 43.679628], [2.945496, 7e-05, 22.842923], [2.945518, 9.1e-05, 31.171865], [2.94554, 0.000112, 39.500807], [2.945562, 0.000133, 47.829749], [7e-05, 2.945704, 31.171895], [9.2e-05, 2.945725, 39.500837], [0.000114, 2.945746, 47.829779]]}, "structure_after_relaxing_A": {"symbols": ["O", "O", "O", "O", "O", "O", "O", "O", "O", "O", "O", "O", "O", "O", "O", "O", "O", "O", "O", "O", "O", "O", "O", "O", "O", "O", "O", "O", "O", "O", "O", "O", "O", "Zr", "Zr", "Zr", "Zr", "Zr", "Zr", "Zr", "Zr", "Zr", "Zr", "Zr", "Ba", "Ba", "Ba", "Sr", "Sr", "Sr", "Ba", "Ba", "Sr", "Sr", "Sr", "O", "O", "O", "O", "O", "O", "O", "O", "O", "O", "O", "O", "O", "O", "O", "O", "O", "O", "O", "O", "O", "O", "O", "O", "O", "O", "O", "O", "O", "O", "O", "O", "O", "O", "O", "O", "O", "O", "O", "Hf", "Hf", "Hf", "Hf", "Hf", "Hf", "Hf", "Hf", "Hf", "Hf", "Sn", "Sn", "Sn", "Ba", "Ba", "Ba", "Ba", "Ba", "Ba", "Ba", "Ba", "Ba", "Ba", "Ba", "Ba", "Ba"], "cell": [[5.891, 0.0, 0.0], [0.0, 5.891, 0.0], [7.2e-05, 6.8e-05, 49.919174]], "positions": [[1.540443, 1.416605, 49.75728], [1.32711, 1.618501, 7.996906], [1.328387, 1.617494, 16.314447], [4.303019, 1.357455, 8.325286], [4.303489, 1.35659, 16.630725], [1.421956, 4.349079, 49.949671], [1.587981, 4.533545, 8.292978], [1.589505, 4.533641, 16.602785], [4.56389, 4.272499, 8.621358], [4.56613, 4.270403, 16.931802], [0.151173, 0.221886, 2.085527], [0.193511, 0.263444, 10.386415], [0.178862, 0.260174, 18.699989], [2.729658, 2.808834, 2.06779], [2.663413, 2.772761, 10.386415], [2.675936, 2.78202, 18.701335], [1.298687, 1.650544, 4.423553], [1.32711, 1.618501, 12.775924], [1.281236, 1.66701, 21.062771], [4.268166, 1.319215, 4.145546], [4.303019, 1.357455, 12.447544], [4.264165, 1.325963, 20.771678], [1.627339, 4.568211, 4.162323], [1.587981, 4.533545, 12.479852], [1.625591, 4.577248, 20.786363], [4.608407, 4.230505, 3.865195], [4.56389, 4.272499, 12.151472], [4.5938, 4.244286, 20.518632], [5.707703, 5.629487, 6.233114], [5.697489, 5.627556, 14.540981], [3.221841, 3.11291, 6.229779], [3.227587, 3.118239, 14.540981], [3.155234, 3.08096, 22.866292], [0.015773, -0.005062, 0.013747], [5.891, 5.891, 8.309132], [5.890839, 5.889222, 16.619421], [2.9455, 2.9455, 8.309132], [2.947429, 2.944801, 16.619686], [5.886194, 5.88582, 4.157216], [5.891, 5.891, 12.463698], [5.894737, 5.895328, 20.779449], [2.952843, 2.950229, 4.151245], [2.9455, 2.9455, 12.463698], [2.935777, 2.939449, 20.781646], [2.962255, 5.870695, 2.060138], [2.977574, 5.855234, 10.386415], [2.980731, 5.849935, 18.699364], [0.047214, 2.888661, 2.057742], [0.042763, 2.890965, 10.386415], [0.04442, 2.88581, 18.70731], [2.908971, 0.039847, 6.231647], [2.913426, 0.035766, 14.540981], [5.844268, 3.002076, 6.22709], [5.848237, 3.000035, 14.540981], [5.838062, 2.99571, 22.882679], [1.472351, 1.475207, 24.765384], [1.473906, 1.472422, 33.260661], [1.475052, 1.471121, 41.569781], [4.456129, 1.521348, 24.90463], [4.418587, 1.473866, 33.262049], [4.419536, 1.473526, 41.590231], [4.478641, 1.536096, 0.040062], [1.430004, 4.385401, 24.89782], [1.472467, 4.417186, 33.260531], [1.47251, 4.415884, 41.588824], [4.377238, 4.461011, 25.077507], [4.417149, 4.41863, 33.261919], [4.417364, 4.418173, 41.607638], [4.393708, 4.430467, 0.174594], [0.067712, 5.951728, 27.009038], [0.000862, 5.890929, 35.346227], [0.028009, 5.91671, 43.672487], [2.882923, 2.883603, 27.021326], [2.944652, 2.945756, 35.350405], [2.918196, 2.917786, 43.678673], [1.468202, 1.479692, 29.149408], [1.476106, 1.475839, 37.426397], [1.475153, 1.479169, 45.813647], [4.407853, 1.470463, 29.091157], [4.41527, 1.476142, 37.425014], [4.412121, 1.46876, 45.751956], [1.477808, 4.420488, 29.094479], [1.475806, 4.414931, 37.426508], [1.485405, 4.421618, 45.754997], [4.41469, 4.413042, 29.043864], [4.41497, 4.415234, 37.425126], [4.42448, 4.409249, 45.683861], [5.75143, -0.205441, 22.858145], [5.873751, -0.014966, 31.17414], [5.890214, 0.000144, 39.505295], [5.815445, -0.063069, 47.828382], [2.962717, 2.962051, 31.170301], [2.946424, 2.945317, 39.501117], [3.015516, 3.018739, 47.825594], [5.875548, 5.894235, 24.918661], [5.891027, 5.891026, 33.26129], [5.89386, 5.892264, 41.588895], [2.944291, 2.961934, 24.925316], [2.945527, 2.945526, 33.26129], [2.943845, 2.942408, 41.589816], [2.946827, 2.927257, 0.006926], [5.894129, 5.89726, 29.092614], [5.891038, 5.891037, 37.425761], [5.889444, 5.883807, 45.750818], [2.938724, 2.941875, 29.094216], [2.945538, 2.945537, 37.425761], [2.952393, 2.947233, 45.754135], [2.939556, 5.890257, 27.031102], [2.945536, 5.890961, 35.350715], [2.947193, 5.889697, 43.675314], [5.880879, 2.949505, 27.012718], [5.890984, 2.945348, 35.350686], [5.892767, 2.942827, 43.677206], [2.924503, 0.016263, 22.87632], [2.9462, -0.001352, 31.171679], [2.94554, 0.000112, 39.500807], [2.953407, -0.00679, 47.810645], [-0.002654, 2.947805, 31.169854], [9.2e-05, 2.945725, 39.500837], [0.011432, 2.933684, 47.831577]]}}, "run_times": ["r²SCAN relaxation of a strained layer in the DFT code, 4 runs (20 atoms): 77 to 111 s each on 16 vCPUs (AMD EPYC, Intel Xeon).", "r²SCAN bands and permittivity of a strained layer in the DFT code, 2 runs (20 atoms): 123 to 142 s each on 16 vCPUs (AMD EPYC, Intel Xeon).", "r²SCAN, HSE06, dielectric-dependent hybrid and spin–orbit levels of a strained layer in the DFT code, 2 runs (20 atoms): 427 to 512 s each on 16 vCPUs (AMD EPYC, Intel Xeon).", "r²SCAN relaxation of the superlattice (120 atoms): 240 s on 16 vCPUs (AMD EPYC)."]}